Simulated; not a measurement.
{"formula": "Ca4ZrN4", "space_group": "P-1", "property": "Bader charges", "method": {"name": "r²SCAN, with Bader's analysis of the density", "program": "our DFT code", "known_error": "In our tests on over 100 crystals, our DFT code's and VASP's mean charges of an element differed by 0.01 e in the median, and by about 0.3 e at most, in perchlorates, where our DFT code's match a calculation with all the electrons."}, "notes": ["A Bader charge is not an oxidation state: in a salt it's usually smaller, and in an alloy it also counts how the atoms share the space.", "Our own script averages the atoms' charges, and gives any maximum of the density on a bond between two like atoms of a non-metal or metalloid to those atoms.", "The remaining notes are on the crystal's structure and ground state.", "The gap in r²SCAN is typically 20 to 30% too narrow, by our tests."], "structure": {"cell": {"a": 6.119, "b": 6.119, "c": 9.286, "alpha": 84.52, "beta": 70.74, "gamma": 68.5}, "sites": [["Ca", "2i", 0.0379, 0.248, 0.4049], ["Ca", "2i", 0.2624, 0.2439, 0.9936], ["Ca", "2i", 0.3137, 0.7291, 0.8049], ["Ca", "2i", 0.4498, 0.263, 0.5743], ["Zr", "2i", 0.1074, 0.7202, 0.2348], ["N", "2i", 0.0761, 0.4883, 0.8019], ["N", "2i", 0.1853, 0.0139, 0.6154], ["N", "2i", 0.303, 0.5138, 0.3792], ["N", "2i", 0.3106, 0.8439, 0.0432]], "relaxed_in": "r²SCAN", "starting_structure": "a calculated one from the Materials Project"}, "values": {"mean_charges_e": {"Ca": 1.43, "Zr": 2.1, "N": -1.96}, "mean_basin_volumes_Å3": {"Ca": 13.7, "Zr": 13.6, "N": 21.0}}, "ground_state": {"method": "r²SCAN", "program": "our DFT code", "energy_above_hull_meV_per_atom": 0, "magnetic_order": "none"}, "run_times": {"this_property": ["Our DFT code, r²SCAN single point with Bader charges (18 atoms, 140 k-points): 19 s on 16 vCPUs (AMD EPYC)."]}}